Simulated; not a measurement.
{"film": "amorphous In–Ga–Zn oxide (In:Ga:Zn = 1:2:1)", "defect": "an added water molecule", "series": "Water molecules in amorphous In–Ga–Zn oxide (In:Ga:Zn = 1:2:1), from site to site", "method": "Plane-wave PAW DFT in our DFT code, at the one k-point (¼, ¼, ¼) and at the film's own fixed lattice. r²SCAN found the structures, with the middle of a smooth cutoff at 330 eV in the searches and then at 540 eV. HSE06, DD-PBE0 and HISS are single points at those structures, at 510 eV. DD-PBE0 has 1/ε∞ = 0.287 of exact exchange, by the film's calculated ε∞, and HISS is a double range-separated hybrid. An even number of electrons was relaxed without spin, and then tested for a lower magnetic state in r²SCAN, but not in the hybrids. \"HSE06, relaxed\" is no single point, but has each structure converged again in HSE06. At each charge DFT relaxed starting structures about the site. Where a first round of those gave a form of the wanted sort, with an even number of electrons, a learned potential proposed more. The lowest form of that sort was taken, which needn't be the lowest in the cell. Where hops were searched, it then settled, step by step, into any lower minimum that it reaches with its charge kept, either over less than 0.2 eV or, if that minimum is no hop away, by a way no higher than its lowest hop. The film wasn't annealed about it. Only the neutral molecule was searched, whole or split into two hydroxyls. For those, each H in turn was also tried on every O within 6 Å of the chosen one, so they needn't be neighbours. The first starts lay within about 3.5 Å of the chosen O, and were followed wherever they relaxed to. No dispersion correction was added, which would lower a molecule's energy in the film. Its turning and rattling are treated as harmonic vibrations, which is crude in a wide void. A formation energy counts from the free molecule at rest. The edges are from a 2×2×2 mesh through Γ. Electrons that spread over more than a quarter of the atoms are the band's, and give no value. Atoms' charges and spins, lengths and harmonic wavenumbers are r²SCAN's, the last with all but the defect's own atoms held. A free energy adds the ideal gases, those atoms' modes and an O₂'s spin states, less the chosen O's three modes for each O of the film that those atoms include or replace, and no other change in the film's vibrations or edges. To see whether the glass itself had relaxed, each of r²SCAN's forms was undone and relaxed, which can miss a gain. A form one hop away wasn't, and may include one. It's the end of a hop that was recorded, and others may end lower. In, Ga and Zn count as bonded to O, F or N within 2.65, 2.35 and 2.5 Å, and to Cl within 0.35 more. Two anions are bonded within 2.1 Å, or 2.3 with Cl. A metal's count of O leaves out an added O₂. Its bond to O is broken or made if it passes that length by 0.15 Å on both sides. Coordinates are in Å from the middle of the defect's anions, or from the O that has most of a lone hole, as are a form's distances to the chosen site and to other forms. The film's change leaves out any atom that is added or taken out, with its bonds.", "film's_making": "The film is modelled by 8 cubic, periodic and stoichiometric cells of 171 atoms, with no surface and no hydrogen of their own. A learned potential cooled each from a melt, at 10 K/ps from 1,900 to 700 K, at no pressure. r²SCAN relaxed the cells to zero pressure, though a cube keeps a shear stress of about 1 GPa, and aged them: it put a vacancy (neutral, and +2) or a proton at each O, or a hydride beside each metal atom, relaxed, undid that and relaxed again, and kept any form that was over 0.04 eV lower with no O–O or metal–metal bond. A wider search can still find lower ones. A sputtered or ALD film isn't made so, and its structure may differ.", "known_errors": "At 30 sites of ten such defects in three compositions, r²SCAN's search was repeated with up to twice the starts and other random shakes. Of their 55 forms, 51 kept their energy within 0.05 eV. The other four differed by 0.3 to 0.5 eV (20 to 35% of r²SCAN's mean gap), two each way, so a search can miss a lower form. In cells four times as large, relaxed again in r²SCAN at the lower cutoff and with no new search, 55 formation energies moved by 0.13 eV, and 39 levels by 0.12 (root mean squares; both about 9% of that gap). Those of charged added O, of two holes and of two trapped electrons moved by up to 0.5. At the same structures, 16 r²SCAN levels differed in VASP by 0.04 eV, and 47 formation energies by 0.08 (root mean squares; 3 and 6% of that gap).", "lab_check": "No energy or level of this defect in an amorphous film was compared with a measurement, so those and their trends with composition are unchecked. In crystals, the enthalpies of making Zn(OH)₂, GaOOH and In(OH)₃ from their metals' oxides and water vapour were compared with measured ones, at 298 K and with r²SCAN's harmonic modes. HSE06's were 20% off (0.14 eV for each H₂O; a root mean square), within our bar of 0.2 eV, DD-PBE0's 19%, HISS's 18% and r²SCAN's 6%. HSE06's changes between metals were off by 97% of the measured changes (0.2 eV), which misses our bar of 50%, mostly as it binds GaOOH's water too weakly. The other hybrids' were about as far off, and r²SCAN's by 25%.", "cell": {"atoms": "In18 Ga36 Zn18 O99", "side_Å": 12.93, "film's_density_g/cm³": 5.66}, "site": "cell 8, site 106, an O that was chosen beside its cell's widest void", "cell's_gap_eV": {"r²SCAN": 1.71, "HSE06": 2.87, "DD-PBE0": 3.94, "HISS": 3.82, "HSE06, relaxed": 2.92}, "charges": [{"charge": "0", "starting_structures": "183", "it_is": "two hydroxyls", "its_anions": [{"atom": "O", "its_metals_(and_how_many_O_each_has)": "In at 2.12 Å (6 O), In at 2.13 Å (5 O)", "Bader_charge_e": -1.28}, {"atom": "O", "its_metals_(and_how_many_O_each_has)": "Ga at 1.92 Å (5 O), Ga at 1.99 Å (5 O)", "Bader_charge_e": -1.31}], "hydrogen": [{"nearest_O_Å": 0.994, "next_O_Å": 1.65, "between_those_O_Å": 2.63, "nearest_O's_metals": "Ga at 1.92 Å (5 O), Ga at 1.99 Å (5 O)", "other_H_Å": 7.015, "Bader_charge_e": 0.64}, {"nearest_O_Å": 0.983, "next_O_Å": 1.94, "between_those_O_Å": 2.91, "nearest_O's_metals": "In at 2.12 Å (6 O), In at 2.13 Å (5 O)", "other_H_Å": 7.015, "Bader_charge_e": 0.62}], "from_the_chosen_site_Å": 3.34, "film's_change": {"furthest_move": "Zn by 1.99 Å", "move_over_0.5_Å": "1 Zn and 3 O", "bonds_broken": "2 In–O, 2 Ga–O and 3 Zn–O", "bonds_made": "3 Zn–O"}, "atoms_within_3.5_Å_xyz": "O -0.89 -0.61 0.37; Ga -1.04 1.25 0.29; In 0.62 -2.08 0.09; O 0.51 2.08 -0.42; O 2.35 -0.50 -0.37; Ga 2.10 1.32 0.06; O -1.51 0.98 -1.81; O 0.29 -1.93 -2.00; O -0.29 1.93 2.00; Ga -2.41 -1.69 0.39; O 2.39 0.96 1.87; In -1.56 -1.07 -2.61; O -2.80 1.57 0.77; H -0.94 1.68 2.70; In 0.11 2.22 -2.48; O 1.78 -2.17 1.81; O 1.90 0.95 -2.70", "its_own_atoms'_wavenumbers_cm⁻¹": [3391, 3128, 1303, 1028, 816, 795, 527, 483, 433, 376, 191, 167], "formation_energy_eV": {"r²SCAN": -1.47, "HSE06": -1.23, "DD-PBE0": -1.28, "HISS": -1.38, "HSE06, relaxed": -1.24}, "to_add_for_a_free_energy_eV": {"against": "0.01 bar of H₂O", "100 °C": 0.84}, "lowest_form_of_the_other_sort": {"it_is": "a whole molecule", "its_anions": [{"atom": "O", "its_metals_(and_how_many_O_each_has)": "Ga at 2.10 Å (5 O)", "Bader_charge_e": -1.25}], "hydrogen": [{"nearest_O_Å": 1.045, "next_O_Å": 1.51, "between_those_O_Å": 2.53, "nearest_O's_metals": "Ga at 2.10 Å (5 O)", "other_H_Å": 1.61, "Bader_charge_e": 0.65}, {"nearest_O_Å": 0.969, "next_O_Å": 2.33, "between_those_O_Å": 3.03, "nearest_O's_metals": "Ga at 2.10 Å (5 O)", "other_H_Å": 1.61, "Bader_charge_e": 0.61}], "from_the_chosen_site_Å": 2.81, "film's_change": {"furthest_move": "O by 0.40 Å"}, "atoms_within_3.5_Å_xyz": "O 0.00 0.00 0.00; H -0.33 0.91 -0.07; H -0.70 -0.52 0.58; Ga 1.96 0.11 0.74; O -1.70 -1.48 1.15; Ga -0.83 -1.15 -2.18; O 1.10 0.18 2.42; O 0.72 -0.21 -2.62; O -2.40 -0.59 -1.46; O 2.66 -1.23 -0.32; O 0.26 2.78 1.19; O 2.56 1.69 -0.17; O -0.58 -2.85 -1.45; Ga 2.36 -0.87 -2.13; Zn -0.66 -3.16 0.65; O 0.80 -2.75 1.75; Ga 0.47 1.88 2.79; Zn 0.37 -1.46 3.11", "its_own_atoms'_wavenumbers_cm⁻¹": [3701, 2283, 1652, 1131, 761, 536, 342, 296, 174], "formation_energy_eV": {"r²SCAN": -1.0, "HSE06": -0.67, "DD-PBE0": -0.69, "HISS": -0.71, "HSE06, relaxed": -0.67}, "to_add_for_a_free_energy_eV": {"against": "0.01 bar of H₂O", "100 °C": 0.82}}}], "two_hydroxyls_over_the_whole_molecule_eV": {"r²SCAN": -0.47, "HSE06": -0.56, "DD-PBE0": -0.59, "HISS": -0.67, "HSE06, relaxed": -0.57}, "notes": ["At charge 0, the film doesn't go back once the defect is undone, but in r²SCAN stays 0.10 eV over where it began."], "note_on_the_runs": "A run of rough relaxations has up to four, with the time of all and the steps of the longest.", "run_times": ["rough r²SCAN relaxations of a search, in our DFT code, 49 runs (171 to 174 atoms): 73 to 3,477 s each on 4 vCPUs (AMD EPYC, Intel Xeon).", "relaxations with a learned potential, and not DFT (174 atoms): 5 s on one shared H100.", "r²SCAN relaxation and single point, in our DFT code, 4 runs (171 to 174 atoms): 171 to 733 s each on 8 vCPUs (AMD EPYC, Intel Xeon).", "single points in HSE06, DD-PBE0, HISS, with the search for lower states, in our DFT code, 2 runs (174 atoms): 40 to 50 s each on one H100.", "HSE06 relaxation and single point, in our DFT code, 2 runs (174 atoms): 23 to 41 s each on one H100.", "r²SCAN force constants by finite differences, in our DFT code, 3 runs (171 to 174 atoms): 416 to 2,073 s each on 8 vCPUs (AMD EPYC, Intel Xeon).", "the molecule H₂O in each method, with its modes, in our DFT code (3 atoms): 421 s on 8 vCPUs (Intel Xeon).", "rough r²SCAN relaxations of a search, in our DFT code (171 atoms): 32 s on 8 vCPUs (AMD EPYC).", "single points in HSE06, DD-PBE0, HISS, with the search for lower states, in our DFT code (171 atoms): 49 s on one H200.", "HSE06 relaxation and single point, in our DFT code (171 atoms): 24 s on one H200.", "single points in r²SCAN, HSE06, DD-PBE0, HISS, with the search for lower states, in our DFT code (171 atoms): 123 s on one H200.", "single points in HSE06, with the search for lower states, in our DFT code (171 atoms): 39 s on one H200."]}